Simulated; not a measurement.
{"kind": "the pinning of a ferroelectric domain wall by a point defect", "material": "PbTiO₃", "phase": "the tetragonal perovskite (P4mm), whose non-polar parent is cubic", "condition": "on its own relaxed lattice", "wall": "head-to-tail 90° wall on (101)", "defect": "Fe in place of Ti paired with a vacancy of O, with a charge of +1", "site": "at (0.5, 0.5, 0.5) and (1, 0.5, 0.5) of the non-polar parent's cell", "method": "Plane-wave PAW DFT at 0 K, with no applied field and no zero-point energy, in our DFT code, whose builds are named with the runs below. The main method is r²SCAN+rVV10, on whose forces the structures were relaxed. The periodic cell has 260 sites and two walls, and is 37 Å long. Its vectors are held at the clean cell's for each place. The defect repeats every 9.6 Å along the wall, one to 89 Å², and every energy is for that area. A uniform background balances its charge, with no correction. Its images make a charged sheet, whose field can attract a wall that is more polarisable than a domain. One wall was put at 7 places, 1.4 Å apart. At each, the defect began on its own site, wherever the switching had carried that, and its diffusion wasn't searched. Deep in a domain the defect lies 10.7 Å or more from either wall. Each time DFT relaxed it, the learned potential PET-MAD then relaxed 11 shaken copies, and DFT tried the lowest other forms that it found, and those from the wall's other places, if any. These walls slide easily, so each was held in place by one weighted sum of the polar shifts about it, with steps that PET-MAD proposed, and the barriers are read from those seven energies, which makes them lower bounds. At the lowest place the wall was then let go. The values in r²SCAN, PBEsol, LDA and HSE06 are single points on the main method's structures, which tend to agree better than separate relaxations would. In one test such points' barriers in the LDA and HSE06 changed by 15 mJ/m² with the cell's length, which is more than this wall's whole barrier, so those aren't given. Our DFT code's energies are on a shifted 2×2×1 k-mesh, at a cutoff of 540 eV (510 in HSE06). Its search for lower electronic states was on for each of those points, and the defect's were spin-polarised.", "numerical_checks": "For 55 cases in AlN, GaN and ZnO, a cell of 1.5 or 2 times the area, with longer columns, changed 54 bindings by 0.012 eV on average (7% of their mean size, and 0.15 eV at most, though some under 0.04 eV rose by half or more), and one by 0.22 eV, or 46% (GaN's N vacancy with a charge of +3, which took another form in the wider cell). But the barrier through the defect, less the clean wall's, fell in 46 of the 47 that have one, on average by about 100% of its mean size, and in nine enough to change its sign. For three defects in PbTiO₃, at 2.25 times the area, those two changes were 27% and 87%. For six at HfO₂'s Pbca wall, at twice the area, they were 7% and 104%, and for a charged vacancy the second changed sign. At another of HfO₂'s (010) walls three bindings fell by 8 to 38%, most for a charged vacancy that had held the wall partway through a step. So barriers, and such bindings, hold only for the cell that is named. Other walls of fluorites, and the niobates, hadn't been compared so. In 16 cases VASP's bindings on the same structures differed by 4% on average. Three times as many shaken copies changed none of 15 defects in AlN, HfO₂ and PbTiO₃ by over 1 meV, but shakes can miss a lower form altogether. Only fluorites can have had such starts, and the method says if they did. ", "series": ["The head-to-tail 90° wall on (101), in PbTiO₃, on its own relaxed lattice, with a defect at (0.5, 0.5, 0.5) and (1, 0.5, 0.5) of the non-polar parent's cell, in a supercell of 260 sites, changing the defect"], "lab_check": "No measured barrier or binding energy was found, nor any directly measured wall energy, so those are unchecked. The check on walls' widths was missed. In the main method PbTiO₃'s 90° wall has a width 2ξ of 3.5 Å, against 10 to 15 Å imaged at room temperature (65 to 77% less), and its energy of 70 mJ/m² is 40% above an estimate from those images (both as quoted in arXiv:cond-mat/0109257). Its 180° wall on SrTiO₃'s lattice goes from −90% to +90% in 1.4 cells, against 2 to 3 (arXiv:2209.01912). BaTiO₃'s 90° wall couldn't be compared, since its unstrained tetragonal phase is unstable at 0 K. PbTiO₃'s c/a is 1.086 in the main method and 1.167 in plain r²SCAN, against 1.064 at room temperature (2 and 10% more; doi:10.1107/S2052520616005114). Fe paired with an oxygen vacancy pins walls more than Nb does, as the hardening of PZT suggests (PMC5458888).", "doubts": ["Some of these results are doubtful; see the notes after them."], "frame": "The wall lies in the xy plane, with the domain A above it and B below, and a step moves it upwards, so that B grows. From the non-polar parent, A's cations are shifted against its anions towards +x, and B's towards −x, and at a 90° wall both towards +z as well. A row is a line of atoms along x.", "meanings": "The binding energy is how far the lowest of the wall's places lies below the defect deep in the domain that it prefers. It's about zero or negative for a defect that repels the wall. The highest climb is the largest rise from any place to a later one as the wall passes, where steps beyond those calculated are taken to have the clean barrier.", "binding_energy_eV": {"r²SCAN+rVV10": 0.023, "r²SCAN": 0.026, "PBEsol": 0.014, "LDA": 0.013, "HSE06": 0.035}, "energy_deep_in_B_less_that_deep_in_A_eV": {"r²SCAN+rVV10": -0.498, "r²SCAN": -0.505, "PBEsol": -0.427, "LDA": -0.559, "HSE06": -0.59}, "clean_wall's_barrier_eV": {"r²SCAN+rVV10": 0.043, "r²SCAN": 0.047, "PBEsol": 0.047}, "highest_climb_to_pass_the_defect_upwards_and_downwards_eV": {"r²SCAN+rVV10": [0.066, 0.57], "r²SCAN": [0.073, 0.587], "PBEsol": [0.061, 0.496]}, "as_the_wall_passes": {"states": ["defect deep in A", "wall 5.0 Å below the pair's middle", "wall 3.6 Å below the pair's middle", "wall 2.2 Å below the pair's middle", "wall 0.8 Å below the pair's middle", "wall 0.7 Å above the pair's middle", "wall 2.0 Å above the pair's middle", "wall 3.9 Å above the pair's middle", "defect deep in B"], "energies_eV": {"r²SCAN+rVV10": [0.0, 0.025, 0.05, -0.027, -0.1, -0.222, -0.354, -0.52, -0.498], "r²SCAN": [0.0, 0.027, 0.057, -0.024, -0.099, -0.226, -0.362, -0.53, -0.505], "PBEsol": [0.0, 0.022, 0.056, -0.014, -0.072, -0.176, -0.292, -0.44, -0.427], "LDA": [0.0, 0.022, -0.006, -0.238, -0.572, -0.559], "HSE06": [0.0, 0.032, -0.007, -0.273, -0.625, -0.59]}}, "in_r²SCAN+rVV10": {"clean_wall_energy_mJ_per_m2": 69, "single_domain": {"lattice_Å": {"a": 3.875, "c": 4.21}, "change_of_polarisation_as_the_wall_passes_by_Berry_phases_µC_per_cm2": 142.2}, "deep_in_A": {"Fe in place of Ti": {"distances_to_the_nearest_counter_ions_Å": [1.84, 1.88, 1.96, 1.96, 2.5, 4.1], "Bader_charge": 1.74, "moment_µB": 3.98}, "a vacancy of O": {"distances_of_the_nearest_counter_ions_from_the_empty_site_Å": [2.16, 2.18, 2.7, 2.7, 3.17, 3.17]}, "from_the_first_part_to_the_second_Å": [-1.74, 0.0, 1.31], "furthest_move_of_a_host_atom": "Ti, by 0.25 Å"}, "deep_in_B": {"Fe in place of Ti": {"distances_to_the_nearest_counter_ions_Å": [1.95, 1.95, 1.96, 1.96, 1.97, 4.33], "Bader_charge": 1.81, "moment_µB": 4.02}, "a vacancy of O": {"distances_of_the_nearest_counter_ions_from_the_empty_site_Å": [2.31, 2.52, 2.82, 2.82, 2.87, 2.87]}, "from_the_first_part_to_the_second_Å": [-1.72, 0.0, 1.54], "furthest_move_of_a_host_atom": "Pb, by 0.10 Å"}, "at_the_lowest_of_the_wall's_places": {"Fe in place of Ti": {"distances_to_the_nearest_counter_ions_Å": [1.95, 1.95, 1.95, 1.95, 1.98, 4.32], "Bader_charge": 1.8, "moment_µB": 4.02}, "a vacancy of O": {"distances_of_the_nearest_counter_ions_from_the_empty_site_Å": [2.33, 2.45, 2.81, 2.81, 2.87, 2.87]}, "from_the_first_part_to_the_second_Å": [-1.75, 0.0, 1.54], "furthest_move_of_a_host_atom": "O, by 0.15 Å"}}, "from_the_last_filled_level_to_the_first_empty_one_on_the_k-mesh_deep_in_A_deep_in_B_and_at_the_lowest_place_eV": {"r²SCAN+rVV10": [1.94, 1.71, 1.7], "HSE06": [3.02, 2.94, 2.96], "with_the_walls_and_no_defect": {"r²SCAN+rVV10": 2.36, "HSE06": 3.27}}, "structure_in_r²SCAN+rVV10": {"about": "The atoms within 3.9 Å of the first-named part of the defect at the lowest of the wall's places, in Å from it.", "atoms": ["Fe 0.000 0.000 0.000", "O 1.217 0.000 1.521", "O 1.418 0.000 -1.344", "O -0.140 -1.947 0.100", "O -0.140 1.947 0.100", "O -1.450 0.000 -1.343", "Pb 2.426 -1.978 0.490", "Pb 2.426 1.979 0.490", "Pb -0.307 -1.984 -2.465", "Pb -0.307 1.984 -2.465", "Ti 2.752 0.000 -2.561", "Ti -0.365 -3.838 0.320", "Ti -0.365 3.838 0.320"]}, "notes_on_the_results": {"doubts": ["The potential steps by 0.14 V at the wall, and the periodic cell distorts that, which can move this charged defect's energies by about 0.07 eV."]}, "run_times": ["r²SCAN+rVV10 relaxation of the unit cell in our DFT code, with starts or steps proposed by the learned potential PET-MAD, and its Berry phases (5 atoms): 31 s on 8 vCPUs (AMD EPYC).", "r²SCAN+rVV10 relaxations and elastic bands of a clean wall in our DFT code, with starts or steps proposed by the learned potential PET-MAD (65 atoms): 1,743 s on 8 vCPUs (AMD EPYC).", "r²SCAN+rVV10 single points in our DFT code, with a search for lower electronic states (65 atoms): 338 s on 8 vCPUs (AMD EPYC).", "r²SCAN+rVV10 relaxations of the clean wall in the defect's cell, in our DFT code, with starts or steps proposed by the learned potential PET-MAD (260 atoms): 2,021 s on 60 vCPUs (Intel Xeon).", "r²SCAN+rVV10 relaxations of the defect with the wall at one place, in our DFT code, with starts or steps proposed by the learned potential PET-MAD, 10 runs (259 atoms): 390 to 1,700 s each on 32 vCPUs (AMD EPYC).", "r²SCAN+rVV10 relaxations in our DFT code, where the defect's forms at the wall's places differed, from each other's: 4 s on 32 vCPUs (AMD EPYC).", "r²SCAN+rVV10 single points in our DFT code, with a search for lower electronic states, 2 runs (259 to 260 atoms): 850 to 5,126 s each on 32 vCPUs (AMD EPYC).", "r²SCAN single points in our DFT code, with a search for lower electronic states, 2 runs (259 to 260 atoms): 750 to 4,942 s each on 32 vCPUs (AMD EPYC).", "PBEsol single points in our DFT code, with a search for lower electronic states, 2 runs (259 to 260 atoms): 233 to 4,454 s each on 32 vCPUs (AMD EPYC).", "LDA single points in our DFT code, with a search for lower electronic states, 2 runs (259 to 260 atoms): 182 to 2,624 s each on 32 vCPUs (AMD EPYC).", "HSE06 single points in our DFT code, with a search for lower electronic states (260 atoms): 4,630 s on 60 vCPUs (Intel Xeon).", "HSE06 single points in our DFT code, with a search for lower electronic states (259 atoms): 1,058 s on one H200."]}